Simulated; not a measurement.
{"formula": "Mg3Au", "space_group": "P6_3cm", "property": "Mössbauer parameters", "of": {"nucleus": "197Au"}, "method": {"name": "r²SCAN", "program": "dft", "known_error": "Those of linear gold(I) were 11 to 38% too small, and those of square-planar gold(III) up to 1.9 mm/s off, most of all where the measured one is near zero."}, "notes": ["Spin–orbit coupling is left out, which can move the gradients at and beside Au. In our tests it moved some heavy elements' by next to nothing, and Bi's in Bi₂Se₃ by over half.", "The line was fitted to shifts from −1.47 to +2.45 mm/s, so one outside that range may be further off."], "values": {"sites": {"Au": {"isomer_shift_mm_per_s": null, "quadrupole_splitting_mm_per_s": -0.75, "Vzz_1e21_V_per_m2": -6.96, "asymmetry": 0.31, "Vzz_axis": "at 89° to its shortest bond (to Mg)"}}}, "structure": {"cell": {"a": 8.054, "c": 8.493}, "sites": [["Mg", "2a", 0, 0, 0], ["Mg", "4b", "1/3", "2/3", 0.1143], ["Mg", "6c", 0.2821, 0, 0.2406], ["Mg", "6c", 0.3742, 0, 0.8972], ["Au", "6c", 0.3288, 0, 0.5688]], "relaxed_in": "r²SCAN", "starting_structure": "a calculated one from the Materials Project"}, "ground_state": {"method": "r²SCAN", "program": "dft", "energy_above_hull_meV_per_atom": 0, "magnetic_order": "none"}, "notes_on_the_results": {"notes": ["The parameters are for atoms at rest. Velocities are for the γ ray of 77.3 keV. The splitting has the sign of eQVzz, for the ground level's tabulated quadrupole moment Q of +547 mb (Stone, IAEA, INDC(NDS)-0833, 2021).", "At Au the isomer shift comes out as +5.01 mm/s.", "At Au, a coarser mesh of k-points changes the quadrupole splitting by 0.12 mm/s.", "By Löwdin's projections in the DFT code, Au's d orbitals hold 9.81 electrons, and dxy + dx²−y² − (dxz + dyz)/2 − dz² is 0.00, with z along the axis of Vzz. These counts move charge from anions to cations, so they compare only between sites with like neighbours, and to about 0.03 electron. A positive imbalance makes Vzz more positive, but uneven p orbitals, which aren't counted, often outweigh it.", "The isomer shift is against a source in Pt, from the density at the nucleus by a straight line that is fitted to the measured shifts of 12 sites. It misses those by nearly a fifth of their range, so the shift isn't given as a value."]}, "run_times": {"this_property": ["r²SCAN single point with electric field gradients (24 atoms, 8×8×8 k-mesh): 2.0 min on 4 vCPUs (Intel Xeon).", "r²SCAN single point with electric field gradients on a coarser k-mesh as a check (24 atoms, 6×6×6 k-mesh): 66 s on 4 vCPUs (Intel Xeon).", "r²SCAN single point (24 atoms, 6×6×6 k-mesh): 33 s on 16 vCPUs (AMD EPYC).", "Together these used 21 vCPU-minutes."]}}